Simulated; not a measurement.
{"formula": "Mg3MnO4", "space_group": "Pm-3m", "property": "refractive index and optical absorption", "method": {"name": "r²SCAN+U by independent particles, moved to HSE06's gap, without excitons, local fields, phonons or spin–orbit coupling", "program": "dft", "known_error": "We have no test on magnets, and in our tests on 54 other crystals with direct gaps over 1.2 eV, it missed the refractive index measured below the gap by 3% on average."}, "notes": ["In a magnet one shift for all transitions is crude, and those within an ion's own shell, which colour many such crystals, are missing.", "The onsets share the error of HSE06's gap. In our tests on eight chalcogenides of divalent manganese, HSE06 missed the measured gap by 0.3 eV on average, and was about 1 eV too narrow in the one oxide.", "The remaining notes are on the crystal's structure and ground state.", "In our tests on oxides of divalent Mn or Ni, the gap in r²SCAN with a U was mostly too narrow, by up to 1.8 eV.", "r²SCAN+U can choose the wrong magnetic order, or give one to a crystal that really has none."], "structure": {"cell": {"a": 4.285}, "sites": [["Mg", "3c", 0, 0.5, 0.5], ["Mn", "1a", 0, 0, 0], ["O", "1b", 0.5, 0.5, 0.5], ["O", "3d", 0.5, 0, 0]], "relaxed_in": "r²SCAN+U (U = 1.7 eV on Mn)", "starting_structure": "a calculated one from the Materials Project"}, "values": {"refractive_index_at_long_wavelengths": 1.81, "electronic_permittivity": 3.27, "refractive_index_at_589_nm": 1.84, "abbe_number": 42, "onset_of_direct_absorption_at_1_per_μm_eV": 4.42, "onset_above_band_gap_eV": 0.86, "onset_of_direct_absorption_at_10_per_μm_eV": 5.4, "direct_absorption_at_589_nm_per_μm": 0, "efficiency_of_an_ideal_solar_cell_0.5_μm_thick_by_direct_absorption_percent": 0.0}, "ground_state": {"method": "r²SCAN+U", "program": "dft", "energy_above_hull_meV_per_atom": 31, "magnetic_order": "antiferromagnetic"}, "notes_on_the_results": {"notes": ["Every transition is moved up by 0.80 eV, which makes the least direct gap 3.74 eV, as in HSE06. The band gap in HSE06 is 3.55 eV, and without phonons nothing is absorbed between the two.", "The transition across r²SCAN+U's least direct gap is forbidden or nearly so: its Kane energy 2|p|²/m is under 0.01 eV. The first transition at that point whose mean Kane energy is 1 eV or more lies 2.21 eV higher.", "Direct absorption that is under 1 per μm, but can still matter in a thick piece, begins at the least direct gap of 3.74 eV.", "Up to 11 eV, the mean ε₂, smoothed by 0.1 eV, has peaks of 0.75 at 5.4 eV, 4.3 at 6.9 eV, 3.6 at 8.9 eV and 3.5 at 10.3 eV.", "The remaining notes are on the crystal's structure and ground state.", "Another structure of this formula, one from the Materials Project in space group I4/mmm, lies 7 meV per atom below the crystal."]}, "run_times": {"this_property": ["HSE06 single point (16 atoms, 4×4×4 k-mesh, spin-polarised): 18 s on 16 vCPUs (AMD EPYC).", "r²SCAN+U single point with independent-particle optics (16 atoms, 6×6×6 k-mesh, 118 bands, k·p interpolation between the k-points, spin-polarised): 65 s on 4 vCPUs (AMD EPYC).", "r²SCAN+U single point with independent-particle optics (16 atoms, 6×6×6 k-mesh, 1 k-point for the optics, 33 empty bands, spin-polarised): 26 s on 4 vCPUs (AMD EPYC).", "Together these used 11 vCPU-minutes."]}}